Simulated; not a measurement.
{"formula": "SrCu3S3", "space_group": "P6_3/m", "property": "plasma frequency and Fermi velocity", "method": {"name": "r²SCAN", "program": "The DFT code and BoltzTraP2 26.3.1", "known_error": "In our tests on 28 metals, its plasma frequencies missed the measured ones by 13% in the median and were mostly too high, most of all in the magnets Fe and FeSn, at 1.7 and 2.6 times the measured."}, "notes": ["BoltzTraP2 interpolated the bands from 234 irreducible k-points. The sums over the Fermi surface are at 300 K, without spin–orbit coupling. The plasma frequency is Drude's, unscreened. All electrons are taken to have one mean free path λ, which isn't calculated. Correlations that make electrons heavier are left out."], "caution": "Some of these results are doubtful; see the notes after them.", "values": {"plasma_frequency_eV": 2.13, "rms_fermi_velocity_1e5_m_per_s": 3.34, "resistivity_times_mean_free_path_1e-16_ohm_m2": 37.3, "lowest_plasma_frequency_eV": 0.68, "highest_plasma_frequency_eV": 3.57, "resistivity_times_mean_free_path_along_best_axis_1e-16_ohm_m2": 13.5, "resistivity_times_mean_free_path_along_worst_axis_1e-16_ohm_m2": 317}, "structure": {"cell": {"a": 9.524, "c": 3.764}, "sites": [["Sr", "2c", "1/3", "2/3", 0.25], ["Cu", "6h", 0.3199, 0.0234, 0.25], ["S", "6h", 0.3988, 0.2838, 0.25]], "relaxed_in": "r²SCAN", "starting_structure": "a calculated one from the Alexandria database"}, "ground_state": {"method": "r²SCAN", "program": "dft", "energy_above_hull_meV_per_atom": 45, "magnetic_order": "none"}, "notes_on_the_results": {"notes": ["The plasma frequency is 0.68 eV in the ab plane and 3.57 along c, with a root mean square of 2.13. On their own k-mesh, these sums have 0.33 states per eV and atom at the Fermi level.", "The resistivity times λ is 317 × 10⁻¹⁶ Ω m² in the ab plane and 13.5 along c, with a harmonic mean of 37.3.", "Its free electrons move almost only along one direction. Such a metal often opens a gap by a Peierls distortion, which needs a larger cell or less symmetry than the relaxation allows."]}, "run_times": {"this_property": ["r²SCAN single point with band energies, 5 runs (14 atoms, 176 k-points): from 10 s (bands at 35 k-points) to 20 s (bands at 320 k-points) on 16 vCPUs, summing to 75 s.", "BoltzTraP2, band interpolation and Boltzmann transport, 3 runs (14 atoms, 7 bands): from 5 s (35 irreducible k-points) to 6 s (234 irreducible k-points) on 4 vCPUs (AMD EPYC), summing to 16 s.", "Together these used 21 vCPU-minutes."]}}